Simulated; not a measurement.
{"material": "amorphous Co₆₃Ti₁₄Ta₁₂B₁₁", "nominal_atomic_percent": {"B": 11.0, "Co": 63.0, "Ta": 12.0, "Ti": 14.0}, "how_its_cells_were_made": "The learned potential PET-OMat-S 1.0 cooled 4 melts of about 100 atoms (starting temperature 3800 to 4500 K) at 100 to 120 K/ps, with its pressure corrected to DFT's, to 45% of their starting temperature, and then to 300 K in a few ps. VASP, in r²SCAN at one k-point, with collinear spin from a ferromagnetic start, then relaxed each glass's atoms and volume at 0 K. So fast a quench leaves more disorder than a real glass has, and the composition may really crystallise or unmix.", "cell": "Number 3 of 4. One cell's values scatter about the glass's.", "atoms_in_the_cell": {"B": 11, "Co": 63, "Ta": 12, "Ti": 14}, "structure": {"method": "A learned potential's quench, relaxed in r²SCAN by VASP.", "cubic_cell_side_angstrom": 10.519, "positions_angstrom": {"B": [[1.73, 5.92, 6.4], [1.27, 6.88, 1.41], [6.43, 10.14, 6.54], [3.72, 0.41, 7.6], [4.51, 6.19, 1.16], [6.17, 4.24, 7.1], [0.54, 4.35, 9.4], [6.31, 2.67, 4.47], [1.05, 2.6, 6.5], [10.36, 4.08, 3.6], [7.49, 0.69, 9.19]], "Co": [[6.72, 8.07, 6.32], [2.92, 3.21, 2.29], [9.17, 3.22, 2.14], [5.62, 0.21, 8.4], [0.07, 5.73, 5.0], [2.6, 0.88, 3.02], [0.3, 2.23, 10.11], [8.41, 4.69, 4.36], [7.6, 1.43, 2.13], [10.02, 3.55, 5.66], [6.62, 8.84, 4.1], [8.49, 1.96, 10.43], [7.26, 7.09, 8.44], [6.49, 0.68, 4.64], [5.35, 7.79, 2.2], [0.63, 2.15, 3.68], [7.71, 3.27, 6.27], [2.46, 6.43, 4.63], [7.02, 3.4, 0.79], [4.61, 9.72, 6.03], [3.09, 7.41, 6.71], [6.05, 1.2, 0.14], [8.25, 10.05, 0.32], [1.45, 5.33, 2.86], [0.72, 7.94, 5.67], [7.67, 7.89, 1.99], [3.21, 10.12, 9.43], [8.3, 6.59, 0.02], [8.53, 9.98, 3.12], [3.13, 7.21, 2.51], [6.8, 3.89, 2.94], [5.38, 6.13, 7.28], [4.13, 1.88, 9.1], [3.88, 7.93, 0.2], [1.09, 4.37, 7.43], [6.58, 2.55, 8.77], [6.45, 9.98, 2.01], [5.17, 6.22, 9.74], [3.0, 2.85, 7.08], [0.79, 7.53, 3.33], [2.3, 9.46, 7.12], [6.77, 6.29, 3.64], [3.72, 4.92, 6.1], [7.72, 1.11, 7.12], [6.48, 8.4, 10.38], [0.22, 6.2, 10.34], [7.59, 9.39, 8.24], [7.56, 5.79, 6.28], [9.48, 0.48, 8.72], [2.69, 5.61, 0.65], [9.1, 7.62, 6.83], [2.62, 8.88, 4.57], [4.67, 4.07, 8.33], [0.12, 9.44, 7.46], [4.42, 10.12, 0.92], [0.58, 10.17, 10.23], [4.19, 2.58, 4.42], [6.49, 5.78, 1.32], [10.33, 1.11, 6.18], [0.78, 7.03, 7.84], [5.85, 4.53, 5.14], [2.38, 3.48, 9.48], [9.23, 4.26, 10.39]], "Ta": [[1.5, 1.19, 8.29], [10.03, 8.48, 1.53], [10.22, 0.92, 1.66], [2.59, 1.47, 0.53], [4.63, 3.87, 0.26], [5.3, 2.02, 6.6], [0.36, 10.02, 4.07], [8.63, 9.82, 5.8], [4.81, 7.21, 4.95], [2.91, 5.76, 8.6], [2.58, 0.93, 5.51], [4.78, 8.4, 8.28]], "Ti": [[9.47, 2.83, 8.07], [0.85, 3.84, 1.22], [4.47, 9.96, 3.54], [1.73, 8.13, 9.73], [5.13, 1.92, 2.38], [9.33, 5.7, 2.14], [2.15, 9.34, 1.77], [8.75, 1.91, 4.3], [9.54, 5.54, 7.98], [1.97, 3.9, 4.79], [8.88, 7.48, 4.3], [9.46, 8.27, 9.26], [4.29, 4.98, 3.12], [7.1, 4.77, 9.21]]}}, "density": {"method": "The volume that VASP's r²SCAN gave after the learned potential's quench.", "known_error": "Against 31 measured amorphous metals it was 3% high on average, and its root-mean-square error in a change was 9%.", "g_per_cm3": 9.52}}